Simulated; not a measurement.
{"formula": "SiS2", "space_group": "P2_1/c", "property": "point defect", "of": {"defect": "N on S's site", "site": ["S", "4e", 0.4054, 0.1372, 0.5843]}, "method": {"name": "r²SCAN supercell at one k-point, searched from several starting structures in PBEsol, corrected for its size, and set against HSE06's band edges", "program": "VASP 6.6.1, with our DFT code for the band edges and the permittivity, and pydefect 0.10.1 for the correction", "known_error": "Twenty-four acceptors' levels were 0.26 eV from measured ones on average, and mostly too deep; formation energies were 0.5 eV off for Schottky and Frenkel pairs, nearly all in halides, and a like calculation of neutral oxygen vacancies was 0.8 eV off."}, "notes": ["The remaining notes are on the crystal's structure and ground state.", "The gap in r²SCAN is typically 20 to 30% too narrow, by our tests."], "caution": "Some of these results are doubtful; see the notes after them.", "values": {"host_band_gap_eV": 3.86, "stable_charges": [1, 0, -1], "transition_levels": [{"charges": "+1/0", "above_valence_band_eV": 0.87, "below_conduction_band_eV": 2.99}, {"charges": "0/-1", "above_valence_band_eV": 1.29, "below_conduction_band_eV": 2.57}], "formation_energy_with_fermi_level_at_valence_band_top_eV": {"+1": 1.57, "0": 2.44, "-1": 3.73}, "formation_energy_with_fermi_level_in_mid_gap_eV": 1.8, "growth_for_these_energies": {"favours_the_defect": "most", "chemical_potentials_from_elements_at_0_K_eV": {"N": -1.03, "S": -0.3}, "in_equilibrium_with": ["N₂ gas at 1000 K and 1 bar", "solid Si₃N₄ from the Materials Project"]}, "unpaired_electrons": {"+1": 0, "0": 1, "-1": 0}, "capture_of_a_carrier": {"charge_before": 0, "captures": "electron", "zero_phonon_line_eV": 2.57, "relaxation_energy_eV": 0.63, "mean_phonon_energy_meV": 59, "huang_rhys_factor": 10.7, "classical_barrier_to_nonradiative_capture_eV": 1.49, "emission_peak_if_radiative_eV": 1.94, "emission_width_at_300_K_eV": 0.5}}, "structure": {"cell": {"a": 7.39, "b": 7.52, "c": 15.081, "beta": 101.89}, "sites": [["Si", "4e", 0.0591, 0.1406, 0.3365], ["Si", "4e", 0.1966, 0.1294, 0.6645], ["Si", "4e", 0.3653, 0.1295, 0.0009], ["S", "4e", 0.0863, 0.611, 0.9036], ["S", "4e", 0.0894, 0.1276, 0.921], ["S", "4e", 0.2242, 0.6228, 0.2308], ["S", "4e", 0.2554, 0.1409, 0.2495], ["S", "4e", 0.4054, 0.1372, 0.5843], ["S", "4e", 0.4143, 0.6184, 0.5713]], "relaxed_in": "r²SCAN", "starting_structure": "a calculated one from the Materials Project"}, "ground_state": {"method": "r²SCAN", "program": "our DFT code", "energy_above_hull_meV_per_atom": 18, "magnetic_order": "none"}, "notes_on_the_results": {"notes": ["Charges from +1 to −1 were calculated, in a supercell of 72 atoms whose images lie 10.5 Å apart. There, at one mean-value k-point, away from Γ, VASP relaxed twelve defect structures with PBEsol, and then, with r²SCAN, the best at each charge that the defect held. A relaxation stops, often at its first step in the second functional, once it is predicted to gain under 4 meV more in the first or 8 meV in the second, and that gain is counted. One that runs out of steps may have up to 50 meV left. The size correction (after Kumagai and Oba) uses a static permittivity of 5.5 to 6.4 by axis. Of three sites it is on the one that is lowest at a charge of −1, by 0.68 and 0.69 eV in PBEsol. Its other charges were started only there, and on another site its levels may differ. Of the six sites that S has, only three were calculated.", "Aligned by the mean electrostatic potential, HSE06's valence-band top lies 0.46 eV below r²SCAN's, and its conduction-band bottom 0.20 eV above r²SCAN's, whose gap is 3.20 eV with the supercell's settings. Unless it is said below, a deep level stays put while those edges move, so its depth changes by that edge's shift.", "At a charge of −1, it has 2 Si at 1.64 Å, where S had 2 Si at 2.15 Å, and lies 0.6 Å off the site. At a charge of 0, with one unpaired electron and 60% of the atoms' spin on one N, it has 2 Si at 1.68 Å, where S had 2 Si at 2.15 Å, and lies 0.9 Å off the site. At a charge of +1, it has 2 Si at 1.73 to 1.79 Å and 1 S at 1.78 Å, where S had 2 Si at 2.15 Å, and lies 1.4 Å off the site.", "At a charge of 0 the defect can capture an electron from the conduction-band bottom, which frees 2.57 eV. The atoms then move, by 2.5 amu^½ Å in mass-weighted distance, and give 0.63 eV to phonons, so the emission peaks at 1.94 eV. Of that relaxation, 0.09 eV is the correction for the cell's size, mostly for the ions' polarisation beyond it. The motion and its forces are only those within the cell. By the forces that set off that motion, the phonons' mean energy is 59 meV, and so the Huang–Rhys factor is 11. That makes the band 0.45 eV wide at half its height in the cold, and 0.50 eV at 300 K. The two states' parabolas cross 1.5 eV up, which is the classical barrier to capture without light. Any error in HSE06's gap passes into these energies. Stiff modes rule the phonons' mean energy, so the Huang–Rhys factor is a lower bound. In our tests in GaN, this method's emission peaks were 0.15 to 0.9 eV too low.", "N₂ is taken as no richer than at 1000 K and 1 bar, and all else is at 0 K. With the Fermi level less than 0.13 eV below the conduction-band bottom its energy is below zero, so it would form until it had pushed the Fermi level back.", "Only the nearest neighbours are listed, so longer bonds may be left out. HSE06 often makes so wide a gap too narrow, by a few tenths of an eV or, in the widest, by over 2 eV, so levels may lie further from one edge or both than is given, and one just inside the true gap may be missed. The edges' error also passes into the formation energies of charged states, and of those with a shallow or localised carrier.", "The remaining notes are on the crystal's structure and ground state.", "The crystal lies 18 meV per atom above another structure of this formula, one built by analogy with a form of GeS₂, in space group P2_1/c too, whose strongest bonds, judged by their lengths, form layers.", "Another structure of this formula, a measured one (COD 1010272) in space group Ibam, whose strongest bonds, judged by their lengths, form chains, lies 16 meV per atom below the crystal."]}, "run_times": {"this_property": ["Our DFT code, r²SCAN single point (36 atoms, 12 k-points): 10 s on 4 vCPUs (AMD EPYC).", "Our DFT code, HSE06 single point with band energies (36 atoms, 9 k-points, bands at 1 k-point): 1.7 min on 32 vCPUs (AMD EPYC).", "Our DFT code, r²SCAN single point with band energies (36 atoms, 24 k-points, bands at 4 k-points): 14 s on 16 vCPUs (AMD EPYC).", "Our DFT code, r²SCAN DFPT Γ-point phonons, permittivity and Born charges with their ground state (36 atoms, 12 k-points, further k-points of its own for the field's response): 2.0 min on 16 vCPUs (AMD EPYC).", "pydefect, finite-size charge corrections, 13 runs: 2 to 3 s each on 4 vCPUs (AMD EPYC), summing to 31 s.", "Its runs, timed or not, include those on the perfect crystal, and any on an element, but not those behind its hull of competing phases."]}}